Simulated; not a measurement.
{"formula": "K2NpO4(O2)", "space_group": "C2/m", "property": "magnetic ground state among collinear orders", "method": {"name": "r²SCAN", "program": "dft", "known_error": "On insulators without a U in our tests, it told rightly whether a magnet has a net moment or is an antiferromagnet in 124 of 135, missed measured ordered moments by 0.4 μB on average, and gave an order to 9 of 22 that really have none."}, "notes": ["The moments are spins alone, and a site's is that within a sphere whose radius is about 0.4 of its atom's shortest bond.", "A label such as O1 counts that element's sites, in the structure's order.", "The values with spin–orbit coupling rest on a further run, with no atom moved and the spins started along c. All the others leave it out.", "Where the moments lie on non-metals, the gap in r²SCAN can be far narrower than a hybrid functional's.", "With spin–orbit coupling a gap in r²SCAN is usually too narrow, so it needn't be nearer the real one than the gap without."], "caution": "Some of these results are doubtful; see the notes after them.", "structure": {"cell": {"a": 7.421, "b": 11.231, "c": 5.363, "beta": 130.37}, "sites": [["K", "4g", 0, 0.3325, 0], ["Np", "2a", 0, 0, 0], ["O", "4i", 0.1038, 0, 0.5353], ["O", "8j", 0.2241, 0.1203, 0.1569]], "relaxed_in": "r²SCAN", "starting_structure": "a calculated one from the Alexandria database"}, "values": {"magnetic_order": "ferromagnetic", "kind_of_order_is_decided_in_this_method": false, "net_moment_μB_per_formula_unit": 1.0, "magnetisation_T": 0.068, "site_moments_μB": {"O1": 0.31}, "with_spin_orbit": {"sizes_of_spin_moments_μB": {"O": {"from": 0.01, "to": 0.31}}, "net_spin_moment_μB_per_formula_unit": 1.0}, "without_it_on_the_same_k_points": {"sizes_of_spin_moments_μB": {"O": {"from": 0.01, "to": 0.31}}, "net_spin_moment_μB_per_formula_unit": 1.0}, "list_of_orders": [{"order": "spins opposed in none of the O1–O1 pairs at 4.63 Å, all at 4.89 Å and 2/3 at 6.12 Å", "energy_meV_per_magnetic_atom": -0.1}, {"order": "spins opposed in all of the O1–O1 pairs at 4.63 Å, all at 4.89 Å and none at 6.12 Å", "energy_meV_per_magnetic_atom": -0.1}, {"order": "spins opposed in all of the O1–O1 pairs at 4.63 Å, all at 4.89 Å and 2/3 at 6.12 Å", "energy_meV_per_magnetic_atom": 0.0}, {"order": "spins opposed in none of the O1–O1 pairs at 4.63 Å, none at 4.89 Å and 2/3 at 6.12 Å", "energy_meV_per_magnetic_atom": 0.0}, {"order": "parallel spins", "energy_meV_per_magnetic_atom": 0}]}, "ground_state": {"method": "r²SCAN", "program": "dft", "energy_above_hull_meV_per_atom": 113}, "notes_on_the_results": {"notes": ["By their coarse meshes of k-points, the list's energies can be several meV off.", "The lowest orders that were compared lie within 1 meV per magnetic atom of each other, so in this method the crystal would order only below about 10 K, if at all, unless other pairs of spins couple more strongly.", "The crystal's relaxation began in space group P-1 with 9 atoms in the primitive cell, and ended within 0.03 Å of the higher symmetry of space group C2/m.", "The magnetic order is undecided, since the lowest states are too close to rank with confidence. One of them has opposed spins and no net moment, and the values are for another.", "This is the lowest state found from seven collinear starts. The list's distances and energies, per magnetic atom, are from rougher runs with fewer k-points, on the structure relaxed from parallel spins. With the two compared states relaxed and with the full k-points, the best other state lies 0.1 meV per magnetic atom higher. The gap depends on the order: in r²SCAN and on the same k-points, another state, with opposed spins and no net moment, has a gap that is 0.15 eV wider. The list leaves out further states, from 0.0 up. The atoms that count as magnetic here are 1/3 of the O."]}}